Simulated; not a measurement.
{"formula": "BaTiO3", "space_group": "P-3m1", "property": "electric field gradients and quadrupole couplings", "method": {"name": "r²SCAN", "program": "dft", "known_error": "In our tests on 74 crystals, 83 quadrupole couplings of various elements lay typically 10% from the measured ones, and within 25% four times in five, though small ones can be far off."}, "notes": ["The gradients are for atoms at rest. Vzz is the tensor's principal value of largest size. A coupling is the size of eQVzz/h, for the isotope's tabulated quadrupole moment Q (Stone, IAEA, INDC(NDS)-0833, 2021). A site's number counts its element's sites in the structure's order.", "The remaining notes are on the crystal's structure and ground state.", "The crystal lies 35 meV per atom above another structure of this formula, a measured one (COD 9016624) in space group R3m.", "The gap in r²SCAN is typically 20 to 30% too narrow, by our tests."], "values": {"sites": {"Ba1": {"Vzz_1e21_V_per_m2": -0.097, "asymmetry": 0.0, "isotope": "137Ba", "quadrupole_coupling_size_MHz": 0.551, "highest_NQR_line_MHz": 0.275}, "Ba2": {"Vzz_1e21_V_per_m2": 0.67, "asymmetry": 0.0, "isotope": "137Ba", "quadrupole_coupling_size_MHz": 3.81, "highest_NQR_line_MHz": 1.9}, "Ba3": {"Vzz_1e21_V_per_m2": 6.03, "asymmetry": 0.0, "isotope": "137Ba", "quadrupole_coupling_size_MHz": 34.4, "highest_NQR_line_MHz": 17.2}, "Ti1": {"Vzz_1e21_V_per_m2": -4.37, "asymmetry": 0.0, "Vzz_axis": "along c", "isotope": "49Ti", "quadrupole_coupling_size_MHz": 26.1, "highest_NQR_line_MHz": 5.6}, "Ti2": {"Vzz_1e21_V_per_m2": -0.27, "asymmetry": 0.0, "Vzz_axis": "along c", "isotope": "49Ti", "quadrupole_coupling_size_MHz": 1.6, "highest_NQR_line_MHz": 0.344}, "Ti3": {"Vzz_1e21_V_per_m2": 0.67, "asymmetry": 0.0, "Vzz_axis": "along c", "isotope": "49Ti", "quadrupole_coupling_size_MHz": 3.98, "highest_NQR_line_MHz": 0.853}, "O1": {"Vzz_1e21_V_per_m2": 2.54, "asymmetry": 0.07, "isotope": "17O", "quadrupole_coupling_size_MHz": 1.57, "highest_NQR_line_MHz": 0.471}, "O2": {"Vzz_1e21_V_per_m2": 2.11, "asymmetry": 0.54, "isotope": "17O", "quadrupole_coupling_size_MHz": 1.31, "highest_NQR_line_MHz": 0.373}, "O3": {"Vzz_1e21_V_per_m2": 1.98, "asymmetry": 0.05, "isotope": "17O", "quadrupole_coupling_size_MHz": 1.22, "highest_NQR_line_MHz": 0.367}}}, "structure": {"cell": {"a": 5.717, "c": 11.769}, "sites": [["Ba", "1a", 0, 0, 0], ["Ba", "2d", "1/3", "2/3", 0.2137], ["Ba", "2d", "1/3", "2/3", 0.5915], ["Ti", "1b", 0, 0, 0.5], ["Ti", "2c", 0, 0, 0.2771], ["Ti", "2d", "1/3", "2/3", 0.9069], ["O", "3e", 0.5, 0, 0], ["O", "6i", 0.1508, 0.8492, 0.3933], ["O", "6i", 0.168, 0.832, 0.807]], "relaxed_in": "r²SCAN", "starting_structure": "a calculated one from the Alexandria database"}, "ground_state": {"method": "r²SCAN", "program": "dft", "energy_above_hull_meV_per_atom": 35, "magnetic_order": "none"}, "run_times": {"this_property": ["r²SCAN single point with electric field gradients (25 atoms, 196 k-points): 11 s on 16 vCPUs (AMD EPYC)."]}}